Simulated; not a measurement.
{"formula": "Cr2C", "space_group": "P-3m1", "property": "orbital make-up of the electronic states", "method": {"name": "r²SCAN, with Löwdin's projections of the states", "program": "our DFT code", "known_error": "In our tests on 61 crystals, our DFT code and VASP agreed within 0.05 eV on a centre and 1 point on a share nine times in ten, but another choice of orbitals often changes a share by 10 to 60% of itself, and typically moves a centre by 0.1 eV, or by 0.3 for an early metal's d and 0.7 for a metal's p."}, "notes": ["Our DFT code projects the states on free atoms' orbitals, made orthogonal by Löwdin's method, and our own script averages over energy, so counts and shares are approximate.", "A shell's centre is the mean energy of the middle 80% of its filled states, over all its element's atoms, and its marks are the means around their 10% and 90% points. Its count includes its share of the bonds, so a formally empty shell has one too.", "Energies are from the Fermi level, and states are counted down to −17 eV. A shell may have gaps between its marks, so its centre is a mean and needn't be a level. Weight in a distant band can pull a mark far out, and the centre too.", "Densities of states are of both spins, and are converged to about 5%, except beside narrow peaks and in dips. Those at the Fermi level are averaged over about 0.1 eV, so beside a steep edge they take in its tail.", "The rest of the states lies in shells that aren't named, such as most elements' outer s, or in no orbital, as between the atoms. Most metals' empty p shells aren't projected on, so their neighbours' counts and shares take in part of that weight.", "The remaining notes are on the crystal's structure and ground state.", "r²SCAN puts the magnetic metals Cr, Fe and Co too low in energy beside many of their compounds, so one that has been made can seem unstable, most of all where that element is among its competing phases.", "r²SCAN can give a metal moments that are too large, or that the real one lacks, and can choose the wrong order."], "caution": "The crystal's structure or ground state is in some doubt; see the notes after the results.", "structure": {"cell": {"a": 2.838, "c": 4.346}, "sites": [["Cr", "2d", "1/3", "2/3", 0.2531], ["C", "1a", 0, 0, 0]], "relaxed_in": "r²SCAN", "starting_structure": "a calculated one from the Materials Project"}, "values": {"filled_shells": {"Cr 3d": {"electrons_per_atom": 5.0, "centre_eV": -2.51, "lower_mark_eV": -6.3, "upper_mark_eV": -0.5}, "C 2p": {"electrons_per_atom": 3.2, "centre_eV": -5.02, "lower_mark_eV": -6.6, "upper_mark_eV": -2.8}}, "states_at_the_fermi_level_per_eV_per_atom": 0.71, "mean_states_per_eV_per_atom_in_ranges_from_the_fermi_level": {"−1.5 to 0 eV": 0.8, "−0.3 to 0 eV": 0.78, "0 to 0.3 eV": 0.64, "0 to 1.5 eV": 0.84}, "shares_at_the_fermi_level_percent": {"Cr 3d": 92, "C 2p": 5, "the rest": 3}, "states_at_the_fermi_level_per_eV_per_atom_of_its_element": {"Cr 3d": 0.99, "C 2p": 0.11}}, "ground_state": {"method": "r²SCAN", "program": "our DFT code", "energy_above_hull_meV_per_atom": 82, "magnetic_order": "antiferromagnetic"}, "notes_on_the_results": {"notes": ["Within 1.5 eV of the Fermi level the density of states, per eV and atom and averaged over about 0.1 eV, is highest (1.36) at +1.35 eV. Within 1.5 eV of the Fermi level it is lowest (0.61) at −0.95 eV.", "The remaining notes are on the crystal's structure and ground state.", "Another structure of this formula, one built by analogy with a form of V₂C, in space group Pbcn, lies 76 meV per atom below the crystal.", "In its magnetic order, a distortion strains the crystal by up to 2.1% and shifts atoms by up to 0.02 Å, which is averaged out in the structure that is given."]}, "run_times": {"this_property": ["Our DFT code, r²SCAN single point with density of states (6 atoms, 728 k-points, 4,485-point k-mesh for the density of states, spin-polarised): 23 s on 16 vCPUs (AMD EPYC)."]}}